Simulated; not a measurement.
{"formula": "C15H17N3O", "space_group": "P-1", "property": "Bader charges", "method": {"name": "r²SCAN+rVV10, with Bader's analysis of the density", "program": "our DFT code", "known_error": "In our tests on over 100 crystals, our DFT code's and VASP's mean charges of an element differed by 0.01 e in the median, and by about 0.3 e at most, in perchlorates, where our DFT code's match a calculation with all the electrons."}, "notes": ["Sites are numbered by element in the order of the structure's list, and are given only where an element's atoms differ by 0.05 e or more.", "A Bader charge is not an oxidation state: in a salt it's usually smaller, and in an alloy it also counts how the atoms share the space.", "Our own script averages the atoms' charges, and gives any maximum of the density on a bond between two like atoms of a non-metal or metalloid to those atoms.", "The remaining notes are on the crystal's structure and ground state.", "In a crystal of molecules, the gap in r²SCAN+rVV10 was typically 35 to 45% narrower than by G₀W₀ in our tests."], "structure": {"cell": {"a": 7.51, "b": 8.962, "c": 10.571, "alpha": 94.81, "beta": 111.06, "gamma": 109.74}, "sites": [["C", "2i", 0.0491, 0.2938, 0.1057], ["C", "2i", 0.0715, 0.8404, 0.7351], ["C", "2i", 0.064, 0.2969, 0.3755], ["C", "2i", 0.0766, 0.8448, 0.8693], ["C", "2i", 0.0791, 0.2902, 0.5206], ["C", "2i", 0.177, 0.4331, 0.212], ["C", "2i", 0.185, 0.4339, 0.3457], ["C", "2i", 0.2164, 0.9955, 0.9834], ["C", "2i", 0.2435, 0.4394, 0.6339], ["C", "2i", 0.2548, 0.4284, 0.7778], ["C", "2i", 0.2854, 0.9875, 0.3486], ["C", "2i", 0.3233, 0.851, 0.3165], ["C", "2i", 0.3666, 0.5861, 0.8853], ["C", "2i", 0.3773, 0.9909, 0.694], ["C", "2i", 0.4305, 0.1354, 0.354], ["H", "2i", 0.0727, 0.7298, 0.4789], ["H", "2i", 0.0445, 0.2923, 0.0016], ["H", "2i", 0.107, 0.1815, 0.5447], ["H", "2i", 0.1495, 0.9774, 0.3665], ["H", "2i", 0.1777, 0.0996, 0.9583], ["H", "2i", 0.2083, 0.0917, 0.7518], ["H", "2i", 0.204, 0.9774, 0.0808], ["H", "2i", 0.2231, 0.5521, 0.6148], ["H", "2i", 0.213, 0.7303, 0.3059], ["H", "2i", 0.2731, 0.5414, 0.1919], ["H", "2i", 0.29, 0.5422, 0.4287], ["H", "2i", 0.3006, 0.6735, 0.8472], ["H", "2i", 0.3602, 0.5693, 0.9845], ["H", "2i", 0.3788, 0.0308, 0.9999], ["H", "2i", 0.3994, 0.4593, 0.6402], ["H", "2i", 0.4102, 0.2483, 0.3745], ["H", "2i", 0.471, 0.3609, 0.1005], ["O", "2i", 0.1787, 0.2984, 0.8055], ["N", "2i", 0.2034, 0.9819, 0.7125], ["N", "2i", 0.4012, 0.8514, 0.6674], ["N", "2i", 0.4897, 0.8582, 0.2951]], "relaxed_in": "r²SCAN+rVV10", "starting_structure": "a measured one from the Crystallography Open Database"}, "values": {"mean_charges_e": {"C": 0.25, "H": 0.08, "O": -1.23, "N": -1.29}, "charges_of_unlike_sites_e": {"C1": -0.04, "C2": 0.37, "C3": -0.01, "C4": -0.01, "C5": 0.02, "C6": -0.06, "C7": -0.07, "C8": -0.02, "C9": -0.04, "C10": 1.01, "C11": -0.02, "C12": 0.57, "C13": -0.07, "C14": 1.6, "C15": 0.56, "H1": 0.04, "H2": 0.07, "H3": 0.04, "H4": 0.08, "H5": 0.05, "H6": 0.48, "H7": 0.03, "H8": 0.07, "H9": 0.07, "H10": 0.06, "H11": 0.04, "H12": 0.08, "H13": 0.04, "H14": 0.02, "H15": 0.04, "H16": 0.07, "H17": 0.06}, "mean_basin_volumes_Å3": {"C": 9.2, "H": 5.9, "O": 17.3, "N": 14.8}}, "ground_state": {"method": "r²SCAN+rVV10", "program": "our DFT code", "energy_above_hull_meV_per_atom": 157, "magnetic_order": "none"}, "notes_on_the_results": {"notes": ["The remaining notes are on the crystal's structure and ground state.", "Its volume ends 5% smaller than in the measured structure from which it began. The calculation leaves out thermal and zero-point expansion."]}, "run_times": {"this_property": ["Our DFT code, r²SCAN+rVV10 single point with Bader charges (72 atoms, 75 k-points): 57 s on 16 vCPUs (Intel Xeon)."]}}